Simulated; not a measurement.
{"formula": "RbNaNpF6", "space_group": "P-31c", "property": "magnetic ground state among collinear orders", "method": {"name": "r²SCAN", "program": "dft", "known_error": "On compounds of Ce, Yb and the actinides in our tests, it told rightly whether a magnet has a net moment or is an antiferromagnet in 29 of 41, and gave moments to 30 of 43 that have no magnetic order."}, "notes": ["The moments are spins alone, and a site's is that within a sphere whose radius is about 0.4 of its atom's shortest bond.", "The values with spin–orbit coupling rest on a further run, with no atom moved and the spins started along c. All the others leave it out. A small change in an actinide's spin doesn't show that the coupling matters little.", "A partly filled 5f shell has several states in r²SCAN, and a calculation can end in one that is up to 0.1 eV per atom above the lowest, with another gap and another ranking of the magnetic orders.", "The moments on neptunium are the spins alone, without the orbital moment, which opposes the spin and is usually as large or larger. The real moments on neptunium, and their order, may be quite different, or they may vanish.", "r²SCAN puts the filled 5f levels of neptunium too high and the empty ones too low, so the real gap may be much wider than r²SCAN's, as it was by 1.5 to 2 eV in our tests of three dioxides."], "caution": "Some of these results are doubtful; see the notes after them.", "structure": {"cell": {"a": 6.031, "c": 11.649}, "sites": [["Rb", "2b", 0, 0, 0], ["Na", "2c", "1/3", "2/3", 0.25], ["Np", "2d", "2/3", "1/3", 0.25], ["F", "12i", 0.0169, 0.3798, 0.6491]], "relaxed_in": "r²SCAN", "starting_structure": "a calculated one from the Alexandria database"}, "values": {"magnetic_order": "antiferromagnetic", "kind_of_order_is_decided_in_this_method": true, "net_moment_μB_per_formula_unit": 0.0, "site_moments_μB": {"Np": [2.57, -2.57]}, "with_spin_orbit": {"sizes_of_spin_moments_μB": {"Np": 2.45}}, "without_it_on_the_same_k_points": {"sizes_of_spin_moments_μB": {"Np": 2.57}}, "list_of_orders_from_another_structure_or_filling": [{"order": "the ground state's order (spins opposed in 2/3 of the Np–Np pairs at 6.00 Å and half at 6.85 Å)", "energy_meV_per_magnetic_atom": -747}, {"order": "spins opposed in 2/3 of the Np–Np pairs at 6.00 Å and 2/3 at 6.85 Å", "energy_meV_per_magnetic_atom": -747}, {"order": "spins opposed in 2/3 of the Np–Np pairs at 6.00 Å and 1/3 at 6.85 Å", "energy_meV_per_magnetic_atom": -539}, {"order": "spins opposed in none of the Np–Np pairs at 6.00 Å and all at 6.85 Å", "energy_meV_per_magnetic_atom": -373}, {"order": "parallel spins", "energy_meV_per_magnetic_atom": 0}]}, "ground_state": {"method": "r²SCAN", "program": "dft", "energy_above_hull_meV_per_atom": 56}, "notes_on_the_results": {"notes": ["By their coarse meshes of k-points, the list's energies can be several meV off.", "Spins are opposed in 2/3 of the Np–Np pairs at 6.03 Å and in half at 6.79 Å.", "This is the lowest state found from nine collinear starts. The list's distances and energies, per Np, are from rougher runs with fewer k-points, on the structure to which parallel spins first relaxed. With the full k-points, this state lies 10.7 meV per Np below parallel spins. The list leaves out further states, from 0.0 up. In the list, the states at −373 and 0 are metals.", "The starting structure's symmetry leaves electrons in a partly filled degenerate level, which this order's lower symmetry splits. Parallel spins weren't found with the same distortion, so the small difference between the two may hold more than a coupling of the spins.", "Spin–orbit coupling, which the search of orders leaves out, splits an f shell's levels by itself, so the real crystal may gain nothing by distorting.", "The list is from before parallel spins gained 743 meV per Np, so its differences hold much of that gain, and aren't couplings of the spins."]}}